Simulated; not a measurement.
{"formula": "Si2ON2", "space_group": "Cmc2_1", "property": "point defect", "of": {"defect": "Sb on Si's site"}, "method": {"name": "r²SCAN supercell at one k-point, searched from several starting structures in PBEsol, corrected for its size, and set against HSE06's band edges, with the energies of the states that are stable or nearly so from a larger supercell of 160 atoms", "program": "VASP 6.6.1, with our DFT code for the band edges and the permittivity, and pydefect 0.10.1 for the correction", "known_error": "Twenty donors' levels were 0.15 eV from measured ones on average, but the seven deeper than 0.1 eV were 0.4 off and the worst 1.4, and localised holes were up to 0.8 eV too deep; formation energies were 0.5 eV off for Schottky and Frenkel pairs, nearly all in halides, and a like calculation of neutral oxygen vacancies was 0.8 eV off; those tests had no larger supercell."}, "notes": ["Charges from +1 to −3 were calculated, in a supercell of 80 atoms whose images lie 10.5 Å apart. There, at one mean-value k-point, away from Γ, VASP relaxed 30 defect structures with PBEsol, and then, with r²SCAN, the best at each charge that the defect held. A relaxation stops, often at its first step in the second functional, once it is predicted to gain under 4 meV more in the first or 8 meV in the second, and that gain is counted. One that runs out of steps may have up to 50 meV left. The size correction (after Kumagai and Oba) uses a static permittivity of 5.3 to 6.4 by axis.", "The remaining notes are on the crystal's structure and ground state.", "The gap in r²SCAN is typically 20 to 30% too narrow, by our tests."], "caution": "Some of these results are doubtful; see the notes after them.", "values": {"host_band_gap_eV": 6.61, "stable_charges": [1, 0, -1, -3], "further_charges_may_be_stable": true, "transition_levels": [{"charges": "+1/0", "above_valence_band_eV": null, "below_conduction_band_eV": null}, {"charges": "0/-1", "above_valence_band_eV": 3.57, "below_conduction_band_eV": 3.04, "kind": "hole localised at the defect"}, {"charges": "-1/-3", "above_valence_band_eV": 5.71, "below_conduction_band_eV": 0.9}], "formation_energy_with_fermi_level_at_valence_band_top_eV": {"+1": 2.12, "0": 4.92, "-1": 8.49, "-2": 14.25, "-3": 19.9}, "formation_energy_with_fermi_level_in_mid_gap_eV": 4.92, "growth_for_these_energies": {"favours_the_defect": "most", "chemical_potentials_from_elements_at_0_K_eV": {"Sb": 0.0, "Si": -1.71}, "in_equilibrium_with": ["N₂ gas at 1000 K and 1 bar", "elemental Sb", "solid SiO₂ from the Materials Project"]}, "unpaired_electrons": {"+1": 0, "0": 1, "-1": 0, "-3": 0}, "capture_of_a_carrier": {"charge_before": 0, "captures": "electron", "zero_phonon_line_eV": 3.04, "relaxation_energy_eV": 1.21, "mean_phonon_energy_meV": 79, "huang_rhys_factor": 15.3, "classical_barrier_to_nonradiative_capture_eV": 0.7, "emission_peak_if_radiative_eV": 1.83, "emission_width_at_300_K_eV": 0.76}}, "structure": {"cell": {"a": 8.885, "b": 5.501, "c": 4.856}, "sites": [["Si", "8b", 0.1768, 0.1506, 0], ["O", "4a", 0, 0.2108, 0.0513], ["N", "8b", 0.2183, 0.1241, 0.6552]], "relaxed_in": "r²SCAN", "starting_structure": "a measured one from the Crystallography Open Database"}, "ground_state": {"method": "r²SCAN", "program": "our DFT code", "energy_above_hull_meV_per_atom": 0, "magnetic_order": "none"}, "notes_on_the_results": {"notes": ["Aligned by the mean electrostatic potential, HSE06's valence-band top lies 0.71 eV below r²SCAN's, and its conduction-band bottom 0.27 eV above r²SCAN's, whose gap is 5.63 eV with the supercell's settings. Unless it is said below, a deep level stays put while those edges move, so its depth changes by that edge's shift.", "With r²SCAN, VASP also relaxed the states that are stable or nearly so in a larger supercell, of 160 atoms whose images lie 13.2 Å apart, and corrected them likewise. That changed their energies by −0.05 eV at +1, +0.04 eV at 0, +0.06 eV at 0 with the hole trapped, +0.12 eV at −1, −0.07 eV at −2 and −0.16 eV at −3. The results include those changes, while the structures, the relaxation that follows a capture and any other state's energy are the first cell's. Counting from the valence-band top, the first cell alone gave (+1/0) unsettled at 2.68 eV; (0/−1) at 3.51 eV; (−1/−3) at 5.85 eV. A still larger cell might move (−1/−3) by up to as much again, either way.", "The level (+1/0) isn't settled, since if the localised hole comes out too deep, it comes out too near the valence band. The crossing (+1/−1) doesn't depend on that, and lies 3.18 eV above the valence-band top. At the level (0/−1) the hole is localised on and around one Sb (one with 3 N and 1 O neighbours). Its energy is taken from the orbital that it empties, in the distorted cell with that orbital filled, since r²SCAN would spread it out, and moves with the valence-band top from r²SCAN to HSE06. The level (−1/−3) takes more than one electron at once, but there the charge −2 lies 0.06 eV higher, so near that a negative U isn't shown.", "At a charge of +1, it has 1 O at 1.88 Å and 3 N at 1.93 Å, where Si had 1 O at 1.62 Å and 3 N at 1.72 Å. At a charge of −1, it has 3 N at 2.06 to 2.17 Å and 1 O at 2.09 Å, where Si had 1 O at 1.62 Å and 3 N at 1.72 Å, and lies 0.6 Å off the site, and one O atom has moved 1.0 Å away from the defect's site. At a charge of −3, it has 3 N at 2.14 to 2.61 Å, 1 O at 2.24 Å and 1 Si at 2.45 Å, where Si had 1 O at 1.62 Å and 3 N at 1.72 Å, and lies 0.8 Å off the site, and one O atom has moved 1.6 Å away from the defect's site. At a charge of 0 the defect has the localised hole. 37% of its orbital is on one Sb, with 25% on one O and 20% on one N nearby. The Sb's 3 bonds to N, of 2.06 to 2.17 Å, shorten by between 0.06 and 0.13 Å, and its bond to O, of 2.09 Å, shortens by 0.10 Å. At one O, the angle between its two bonds opens from 105° to 114°.", "At a charge of 0 the defect can capture an electron from the conduction-band bottom, which frees 3.04 eV. The atoms then move, by 3.0 amu^½ Å in mass-weighted distance, and give 1.21 eV to phonons, so the emission peaks at 1.83 eV. Of that relaxation, 0.29 eV is the correction for the cell's size, mostly for the ions' polarisation beyond it. The motion and its forces are only those within the cell. By the forces that set off that motion, the phonons' mean energy is 79 meV, and so the Huang–Rhys factor is 15. That makes the band 0.72 eV wide at half its height in the cold, and 0.76 eV at 300 K. The two states' parabolas cross 0.70 eV up, which is the classical barrier to capture without light. Any error in HSE06's gap passes into these energies. Stiff modes rule the phonons' mean energy, so the Huang–Rhys factor is a lower bound. The electron is taken from its band's edge, though by this method it first traps itself in this crystal, by perhaps 0.17 eV, which would lower the zero-phonon line by as much. In our tests in GaN, this method's emission peaks were 0.15 to 0.9 eV too low.", "By this method a hole also traps itself in the perfect crystal, by 0.26 eV, so no more than the rest of its depth binds it to the defect.", "These numbers aren't settled, and are only for information. Counted from the valence-band top, the runs put the level (+1/0) at 2.80 eV.", "N₂ and O₂ are taken as no richer than at 1000 K and 1 bar, and all else is at 0 K. The supercell's shape and volume were held, and the strain around this Sb reaches its images, so the formation energies may be too high or too low.", "The size correction reaches 2.1 eV in the first supercell, so the energy at a charge of −3 is less sure. The charge 0 may not be stable, since its hole moves with a band edge that may lie far beyond HSE06's. Only the nearest neighbours are listed, so longer bonds may be left out. HSE06 often makes so wide a gap too narrow, by a few tenths of an eV or, in the widest, by over 2 eV, so levels may lie further from one edge or both than is given, and one just inside the true gap may be missed. The edges' error also passes into the formation energies of charged states, and of those with a shallow or localised carrier.", "The functionals r²SCAN and HSE06 agree that this defect can turn positive (a donor level) or negative (an acceptor level), and that it is stable at a charge of +1, 0, −1 and −3. A level counts here however deep it is, and needn't dope the crystal. Further charges may be stable in r²SCAN. Of the levels that can be compared, (0/−1) differs most: r²SCAN and HSE06 put it 54% and 50% of the way up their gaps, and differ by 4% of the gap. Levels that aren't settled in r²SCAN are left out of this comparison, and the functionals may differ more on those. These results aren't independent: the hybrid starts from r²SCAN's structures and spins and tries no other charge, and r²SCAN takes HSE06's band edges. The defect wasn't calculated in DD-RSH-CAM.", "Across a series of dopants on Si's site in this crystal, r²SCAN, HSE06 and DD-RSH-CAM mostly agree on the trend of the levels that all three give as values. Among 9 dopants, 36 pairs of those levels have the same charges and lie at least 5% of the gap apart in some functional, and all three put 34 of these pairs in the same order. That leaves out any level that one of them doesn't settle, on which they may agree less. On whether a dopant can turn positive, negative, both or neither anywhere in the gap, they agree for 6 of the 7 whose stable charges all three give."]}, "run_times": {"this_property": ["Our DFT code, r²SCAN single point (10 atoms, 72 k-points): 4 s on 4 vCPUs (AMD EPYC).", "Our DFT code, HSE06 single point with band energies (10 atoms, 60 k-points, bands at 2 k-points): 28 s on 16 vCPUs (AMD EPYC).", "Our DFT code, r²SCAN single point with band energies (10 atoms, 180 k-points, bands at 4 k-points): 5 s on 4 vCPUs (AMD EPYC).", "Our DFT code, r²SCAN DFPT Γ-point phonons, permittivity and Born charges with their ground state (10 atoms, 72 k-points, further k-points of its own for the field's response): 14 s on 16 vCPUs (AMD EPYC).", "pydefect, finite-size charge corrections, 44 runs: 1 to 3 s each on 4 vCPUs, summing to 90 s.", "Its runs, timed or not, include those on the perfect crystal, and any on an element, but not those behind its hull of competing phases."]}}